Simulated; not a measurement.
{"formula": "Ti2Ta2Nb5", "space_group": "P-1", "property": "optical response and colour of a metal", "method": {"name": "r²SCAN", "program": "dft", "known_error": "In our tests on 21 metals, its reflectance near 633 nm missed the measured one by 4 percentage points in the median, but by 19 to 28 in copper, TiN and AuAl₂, and in an earlier test by 38 in VN."}, "notes": ["The spectrum is that of independent particles, without local fields or spin–orbit coupling. The free electrons' damping isn't calculated, but taken as 0.1 eV. The transitions between bands are smeared by 0.1 eV, and their lifetimes, which would smooth peaks and dips, are left out.", "A reflectance is a flat surface's at normal incidence, and the colour is that of its mirror reflection in daylight. They and ε are means over polarisations. The film is free-standing and has that mean ε, and the sunlight is AM1.5G. The sphere is far smaller than the wavelength, and a value for a range is a mean over photon energy.", "The lowest plasmon is taken as the first energy at which ε₁ rises through zero with an ε₂ under 2, or under 5 if that zero is sharp. The strongest peak of energy loss can lie far higher. Over 8 eV ε₁ often grazes zero, so the plasmon can be many eV wide, and another zero could have counted. Its energy hasn't been tested against measurement."], "structure": {"cell": {"a": 2.846, "b": 7.198, "c": 8.042, "alpha": 79.37, "beta": 89.46, "gamma": 81.97}, "sites": [["Ti", "2i", 0.2986, 0.9997, 0.6678], ["Ta", "2i", 0.4261, 0.6726, 0.2238], ["Nb", "1a", 0, 0, 0], ["Nb", "2i", 0.0943, 0.6648, 0.5573], ["Nb", "2i", 0.1964, 0.3336, 0.1128]], "relaxed_in": "r²SCAN", "starting_structure": "a calculated one from the Alexandria database"}, "values": {"unscreened_plasma_energy_of_free_electrons_eV": 4.77, "least_unscreened_plasma_energy_over_polarisations_eV": 4.5, "polarisation_of_plasmon_and_onset": "none, as they are those of the mean ε", "lowest_plasmon_eV": 10.22, "interband_onset_eV": null, "reflectance_percent": {"450 nm": 50, "550 nm": 49, "633 nm": 56, "650 nm": 59}, "permittivity_at_633_nm": {"ε1": -5.2, "ε2": 13}, "interband_ε2": {"0.5 eV": 180, "0.75 eV": 77, "1 eV": 37, "1.25 eV": 23, "1.5 eV": 17, "2 eV": 13, "3 eV": 17, "5 eV": 16}, "plasmonic_quality_−ε1/ε2_at_633_nm": 0.39, "colour_CIELAB": {"L*": 76, "a*": 4, "b*": 0, "C*": 4}, "sunlight_absorbed_by_an_opaque_piece_percent": 31, "daylight_through_a_10_nm_film_percent": 29, "width_of_hyperbolic_range_eV": 0.0, "absorption_of_a_small_sphere_in_water_um2_per_um3": {"400 to 700 nm": 16, "700 to 1350 nm": 3.6}, "mean_interband_ε2_from_800_to_2500_nm": 55}, "ground_state": {"method": "r²SCAN", "program": "dft", "energy_above_hull_meV_per_atom": 24, "magnetic_order": "none"}, "notes_on_the_results": {"notes": ["The free electrons' plasma energy is 4.77 eV (4.9 at 30° from a, 4.9 at 30° from c and 4.5 at 4° from b). The mean ε₁ first rises through zero at 2.27 eV, but with an ε₂ of 15 that is too damped to count as a plasmon. The lowest zero that is sharp, or has little loss, is the plasmon at 10.22 eV.", "Up to 8 eV, the mean ε₂ of the transitions between bands has a local peak of 19 at 4.4 eV. It is already over 1 at 0.3 eV, the lowest energy that is looked at, so no onset is given. A clear window, in which it stays under 1 just above the plasmon, is looked for only where the plasmon lies under 5 eV.", "At 633 nm, depending on the polarisation, the reflectance runs from 55 to 59%, a contrast of 4 points.", "The absorption of a small sphere of it in water has no strong, clear peak between 0.5 and 5 eV. The sphere's plasmon needs ε₁ near −3.5 and a small ε₂.", "From 2.20 eV to 3.38 eV, ε₁ is negative for one polarisation and positive for another, and that is the widest of several such stretches. But to count as hyperbolic it has to be larger in size than ε₂ in both, and no such range is 0.05 eV wide. Within that stretch it comes nearest at 2.30 eV, where ε is −1.4 + 15i at 32° from b and 1.4 + 16i at 38° from a."]}, "run_times": {"this_property": ["r²SCAN single point with independent-particle optics (9 atoms, 400 k-points, 200-point k-mesh for the optics, 152 bands, k·p interpolation between the k-points): 55 s on 16 vCPUs (AMD EPYC)."]}}